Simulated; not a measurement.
{"formula": "Ba2BiCu4O8", "space_group": "Cmmm", "property": "relaxed structure and formation energy", "method": {"name": "r²SCAN", "program": "dft", "known_error": "On oxides and halides in our tests, it missed measured formation enthalpies by 0.07 eV per atom and volumes by 1% on average. Its competing phases and elements may have used any of our builds. Put on one zero, their energies agreed within 0.13 meV per atom in nine of ten, but about one magnetic run in fifty ended in another state."}, "notes": ["A learned potential took the relaxation's first steps, and DFT finished it. No distortion of lower symmetry was looked for, except any that an order of spins or orbitals brings, so the crystal may be unstable against one.", "The values with spin–orbit coupling rest on a further run, with no atom moved and the spins started along c. All the others leave it out. In our tests on four compounds of Pb, formation energies lay 0.12 eV per atom below measured enthalpies on average without the coupling, and 0.03 below with it.", "The hull is built from a list of measured and predicted phases of these elements, in the same method. Most of those were relaxed by a learned potential and then loosely by DFT, which in a few left the potential's cell as it was.", "In our tests the cohesive energies of 22 transition metals missed by 0.4 eV per atom on average, and a compound carries its elements' errors in proportion.", "Without spin–orbit coupling, which lowers free atoms of Tl, Pb, Bi and Po, the cohesive energy is too high.", "The states at the Fermi level are averaged over about 0.1 eV.", "A label such as Cu1 counts that element's sites, in the structure's order.", "The formation energy is relative to bcc Ba, rhombohedral Bi, fcc Cu and O₂ molecules.", "Our list of phases has no other structure of this formula, so none was compared.", "r²SCAN binds monovalent Cu in oxides too weakly against divalent Cu and the metal, by about 0.1 eV for each Cu atom in our test against measurement. So it makes Cu₂O unstable against CuO and Cu, though the real one is stable.", "Without a U, r²SCAN can turn an insulating oxide or halide with moments into a metal.", "r²SCAN can give a metal moments that are too large, or that the real one lacks, and can choose the wrong order."], "structure": {"cell": {"a": 3.878, "b": 27.329, "c": 3.907}, "sites": [["Ba", "4i", 0, 0.1364, 0], ["Bi", "2a", 0, 0, 0], ["Cu", "4j", 0, 0.2866, 0.5], ["Cu", "4j", 0, 0.4356, 0.5], ["O", "4i", 0, 0.4428, 0], ["O", "4j", 0, 0.0564, 0.5], ["O", "4j", 0, 0.2183, 0.5], ["O", "4j", 0, 0.353, 0.5]], "relaxed_in": "r²SCAN", "before_relaxation": {"source": "a calculated one, made by putting other elements into a structure from the Materials Project or the Crystallography Open Database and relaxing it with the learned potential PET-OMat", "space_group": "Cmmm", "cell": {"a": 3.931, "b": 27.673, "c": 3.926}, "sites": [["Ba", "4i", 0, 0.1373, 0], ["Bi", "2a", 0, 0, 0], ["Cu", "4j", 0, 0.2866, 0.5], ["Cu", "4j", 0, 0.4347, 0.5], ["O", "4i", 0, 0.444, 0], ["O", "4j", 0, 0.0556, 0.5], ["O", "4j", 0, 0.2184, 0.5], ["O", "4j", 0, 0.3533, 0.5]]}}, "values": {"formation_energy_eV_per_atom": -1.443, "energy_above_hull_meV_per_atom": 31, "cohesive_energy_eV_per_atom": 4.42, "band_gap_eV": 0.0, "states_at_fermi_level_per_eV_per_atom": 0.14, "unenhanced_sommerfeld_coefficient_mJ_per_K2_per_mol_of_atoms": 0.33, "density_g_per_cm3": 6.94, "volume_Å3_per_atom": 13.8, "magnetic_order": "antiferromagnetic", "kind_of_order_is_decided_in_this_method": true, "net_moment_μB_per_formula_unit": 0.0, "formation_energy_with_spin_orbit_eV_per_atom": -1.41, "band_gap_with_spin_orbit_eV": 0.0, "states_at_fermi_level_with_spin_orbit_per_eV_per_atom": 0.14, "dimensions_of_bonding": 3, "is_polar": false, "nearest_neighbours_Å": {"Cu–O": 1.81, "Bi–O": 2.49, "Ba–O": 2.77}, "neighbours": {"Ba": "10 O at 2.77 to 2.97 Å", "Bi": "8 O at 2.49 Å [BiO₈ cube]", "Cu1": "4 O (1 at 1.81, 1 at 1.87 and 2 at 1.94 Å) [CuO₄ square, angles 86 to 94°]", "Cu2": "5 O (2 at 1.95, 2 at 1.96 and 1 at 2.26 Å) [CuO₅ square pyramid]", "O1 and O2": "2 Cu at 1.95 to 1.96 Å (167 to 169° apart), 2 Bi at 2.49 Å and 2 Ba at 2.91 to 2.93 Å", "O3": "3 Cu (1 at 1.87 and 2 at 1.94 Å) and 2 Ba at 2.97 Å", "O4": "2 Cu at 1.81 and 2.26 Å (180° apart) and 4 Ba at 2.77 Å"}, "shortest_distances_of_other_pairs_Å": {"Cu–Cu": 2.79, "Bi–Cu": 3.27, "Ba–Cu": 3.38, "Ba–Bi": 3.73, "Ba–Ba": 3.88, "Bi–Bi": 3.88}, "lowest_mixture_of_other_formulas": [{"formula": "Ba2Cu3O6", "space_group": "P2/m", "share_of_atoms": 0.367, "formation_energy_eV_per_atom": -1.609, "structure_is_from": "Alexandria"}, {"formula": "CuO", "space_group": "C2/c", "share_of_atoms": 0.333, "formation_energy_eV_per_atom": -0.771, "structure_is_from": "the Materials Project"}, {"formula": "Ba2Bi2O5", "space_group": "P2_1/c", "share_of_atoms": 0.3, "formation_energy_eV_per_atom": -2.091, "structure_is_from": "the Materials Project"}], "energy_above_that_mixture_meV_per_atom": 31}, "notes_on_the_results": {"notes": ["Through its 10 O, Ba shares faces with 4 Ba, 1 Bi and 4 Cu, edges with 4 Cu, and corners with 4 Ba, 4 Bi and 2 Cu. Through its 8 O, Bi shares faces with 2 Ba, edges with 4 Bi and 8 Cu, and corners with 8 Ba. Through its 4 O, Cu1 shares edges with 4 Ba and 2 Cu, and corners with 2 Ba and 3 Cu (Cu–O–Cu 172 to 180°). Through its 5 O, Cu2 shares faces with 4 Ba, edges with 4 Bi, and corners with 5 Cu (Cu–O–Cu 167 to 180°)."]}, "run_times": {"relaxation_and_ground_state": ["The learned potential PET-MAD, first guess at the structure, which DFT may not use (15 atoms): 11 s on 4 vCPUs (AMD EPYC).", "r²SCAN single point, 6 runs (15 atoms): from 15 s (140 k-points, light settings) to 86 s (140 k-points, spin-polarised, light settings) on 4 vCPUs (AMD EPYC), summing to 3.8 min.", "r²SCAN single point, 12 runs (spin-polarised): from 11 s (15 atoms, 160 k-points, light settings) to 79 s (30 atoms, 400 k-points) on 16 vCPUs (AMD EPYC), summing to 5.4 min.", "r²SCAN relaxation, 4 runs (spin-polarised): from 27 s (15 atoms, 200 k-points, 6 steps) to 56 s (30 atoms, 100 k-points, 5 steps) on 16 vCPUs (AMD EPYC), summing to 3.1 min.", "r²SCAN single point with band energies (30 atoms, 400 k-points, bands at 164 k-points, spin-polarised): 2.4 min on 16 vCPUs (AMD EPYC).", "r²SCAN single point with density of states (30 atoms, 48 k-points, 384-point k-mesh for the density of states, spin-polarised): 62 s on 16 vCPUs (AMD EPYC).", "r²SCAN+SOC single point with density of states (30 atoms, 48 k-points, 384-point k-mesh for the density of states): 3.3 min on 16 vCPUs (AMD EPYC).", "Together these used 4.3 vCPU-hours."]}}